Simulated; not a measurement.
{"property": "core-level binding energies and their shifts (XPS)", "surface": "bare TiN(100)", "species": "MeNH2 (methylamine), adsorbed whole. Its N is bonded to 1 Ti of the surface.", "structure_from": "r²SCAN+rVV10 in our DFT code relaxed it, after a search with a learned potential. It's the lowest structure found in which the adsorbate stays whole, and its reactions, which may lead lower, weren't searched for. In that functional it lies at -1.12 eV from the clean slab and the free adsorbate.", "series": ["Core levels after adsorption of ammonia and the methylamines on bare TiN(100), changing the number of methyl groups", "Core levels after adsorption of ammonia and the primary amines, RNH2, on bare TiN(100), changing the group R", "Core levels after adsorption of MeNH2 on the metals, nitrides and oxides that meet in selective deposition, changing the surface"], "slab": "The slab was cut from the bulk crystal, with 4 atomic layers. The lowest 2 are held at the bulk's places. Here its cell has 52 Ti, 53 N, C and 5 H in all, on 1.16 nm², which makes 0.86 of the added species per nm².", "definition": "A binding energy is the energy that takes one electron out of that atom's core shell, with the other electrons relaxed and the nuclei held, as in the main line of an X-ray photoelectron spectrum (XPS). It counts from the Fermi level. For a shift from a gas, the clean face's work function is added. A shift is this line less the other, so that a positive one is a higher binding energy. Its initial-state part is the change in the depth of the shell's Kohn–Sham level without a hole, and its final-state part is the rest, which is negative where the hole is better screened. Satellites, multiplets and vibrations are left out.", "method": "Plane-wave PAW DFT in VASP 6.6.1, in r²SCAN, RPBE and PBEsol, all on that one structure, with a cutoff of 450 eV, real-space projectors, Gaussian smearing of 0.15 eV, a Γ-centred 3×3 mesh, and the Coulomb kernel cut off across the vacuum. The PAW files are Ti_sv, N_GW, C and H. Each energy is the difference of two self-consistent total energies, with and without the hole (ΔSCF). The hole is spherical and has no spin, and the rest of the core is frozen. The runs have no spin. The electron goes to the Fermi level. Our own classical correction, for a charge and its mirror image with the calculated dipole, takes out the repulsion of the hole's periodic images. Charges are Bader's, from critic2, and count the hole's own. They're only a rough guide to a shift, since a hole makes its atom's basin swell, and the border between two atoms of one element moves easily. So a species' gain of Bader electrons overstates what the hole draws from the slab, most of all where its atom is bonded to the surface. A bond here is a distance within about 0.4 Å of the sum of two covalent radii.", "scale": "The calculation gives only differences, so each functional is made to match one measured line of each element, which no shift depends on: N 1s at 405.52 eV in NH3 gas (as given by Jana and Herbert, 2023); C 1s at 290.84 eV in CH4 gas (as given by Wang and Chong, 2025); Ti 2p3/2 at 453.8 eV from the Fermi level in titanium (as given by the X-Ray Data Booklet).", "known_errors": "Our lab check was on faces of metals, clean and with atoms or small molecules. r²SCAN missed 19 measured shifts of the substrate's own top atoms by 0.07 eV on average, or 20% of their mean size (RPBE by 0.06 eV and PBEsol by 0.06 eV), and by 0.1 at most, and had the right sign in 15 of the 15 of 0.2 eV or more. It missed 34 binding energies by 0.20 eV on average, or 0.05% (RPBE by 0.26 eV and PBEsol by 0.27 eV), and by 0.7 at most. In a change of those from one species or surface to another it missed by 0.29 eV, or 23% of the changes' mean size. That met our own marks. It had no case like this one, with such a species on this sort of substrate, so these values' errors may be larger. The scale of Ti is set in a metallic crystal, and carries over to other materials less well. On such scales r²SCAN's binding energies of gases were off from measurements by -0.1 to +0.1 eV for Sn, -1.2 to -0.3 eV for Ti, -1.1 to -0.3 eV for Cr, +0.3 to +0.4 eV for Fe and +0.2 to +0.9 eV for Co (at most 0.3%), and no other element was tested. A distance between such a line and another element's has that error too, and shifts between like compounds should be surer. On the molecules by which we chose the PAW files, r²SCAN's shifts differed on average from those of all-electron PySCF, whose whole core relaxes, by 0.04 eV for N (1%; 8 molecules; 0.02 eV in the final-state part alone), 0.05 eV for C (1%; 10 molecules; 0.03 eV in the final-state part alone) and 0.09 eV for Ti (3%; 3 molecules; 0.10 eV in the final-state part alone). In tests on Al, Cu or Ru, a line moved by 0.02 eV on average and 0.07 at most with the holes twice as far apart, at the same coverage (6 holes, in PBEsol); by 0.01 eV on average and 0.02 at most with a finer k-mesh (6 holes, in PBEsol); by 0.04 eV on average and 0.14 at most with a cutoff of 600 eV and exact projectors (6 holes, in r²SCAN). At the top of a tall species the holes' distance moved one by 0.11 eV. No thicker slab of a metal was tested. No shift of a surface species from a free molecule was checked against measurements, and such a one also has the error of the face's vacuum level. The lines are for this coverage, and include the field of the species in the other cells. In three PBEsol tests outside metals, a quarter of the coverage moved a line by 0.14 to 0.37 eV, or 14 to 27% of the species' change to the vacuum level. A line also depends on its structure: bonds 0.02 Å shorter moved one molecule's Hf 4f by 0.22 eV.", "substrate": {"about": "Its own lines are of a hole in a supercell of 128 atoms of the bulk crystal, at the slab's calculated lattice. The scales' crystals have lattices of their own, so even a pure metal's line can differ a little from the one that sets its scale.", "binding_energy_eV": {"Ti 2p3/2": {"r²SCAN": 454.73, "RPBE": 454.75, "PBEsol": 454.76}, "N 1s": {"r²SCAN": 397.22, "RPBE": 397.22, "PBEsol": 397.43}}, "clean_face's_work_function_eV": {"r²SCAN": 2.71, "RPBE": 2.63, "PBEsol": 2.91}, "work_function_with_the_species_in_r²SCAN_eV": 2.17}, "lines": [{"line": "N 1s", "atom": "N1", "which_is": "N in MeNH2, bonded to 2 H and C, and to Ti of the surface", "atoms_like_it_with_itself": 1, "bond_lengths_ang": {"H": [1.02, 1.02], "C": [1.47], "surface Ti": [2.28]}, "height_over_the_clean_face's_outermost_heavy_atom_ang": 2.2, "binding_energy_eV": {"r²SCAN": 400.92, "RPBE": 400.82, "PBEsol": 400.82}, "shifts": [{"from": "the substrate's own line", "eV": {"r²SCAN": 3.7, "RPBE": 3.6, "PBEsol": 3.39}, "initial-state_part_in_r²SCAN_eV": 1.88, "final-state_part_in_r²SCAN_eV": 1.82}, {"from": "free MeNH2's N bonded to 2 H and C", "eV": {"r²SCAN": -1.47, "RPBE": -1.63, "PBEsol": -1.42}, "initial-state_part_in_r²SCAN_eV": 1.57, "final-state_part_in_r²SCAN_eV": -3.04}], "in_r²SCAN": {"bader_charge_without_and_with_the_hole_e": [-1.24, -1.39], "species'_gain_of_bader_electrons_with_the_hole": 0.73, "correction_for_the_hole's_images_already_included_eV": 0.0}}, {"line": "C 1s", "atom": "C2", "which_is": "C in MeNH2, bonded to 3 H and N", "atoms_like_it_with_itself": 1, "bond_lengths_ang": {"H": [1.09, 1.09, 1.09], "N": [1.47]}, "height_over_the_clean_face's_outermost_heavy_atom_ang": 3.0, "binding_energy_eV": {"r²SCAN": 287.29, "RPBE": 287.12, "PBEsol": 287.08}, "shifts": [{"from": "free MeNH2's C bonded to 3 H and N", "eV": {"r²SCAN": -1.61, "RPBE": -1.82, "PBEsol": -1.62}, "initial-state_part_in_r²SCAN_eV": 0.89, "final-state_part_in_r²SCAN_eV": -2.5}], "in_r²SCAN": {"bader_charge_without_and_with_the_hole_e": [0.34, -0.89], "species'_gain_of_bader_electrons_with_the_hole": 0.66, "correction_for_the_hole's_images_already_included_eV": 0.0}}, {"line": "Ti 2p3/2", "atom": "Ti3", "which_is": "surface Ti bonded to 5 N, and to N of the species", "atoms_like_it_with_itself": 1, "bond_lengths_ang": {"N": [2.08, 2.12, 2.12, 2.13, 2.13], "species N": [2.28]}, "height_over_the_clean_face's_outermost_heavy_atom_ang": -0.1, "binding_energy_eV": {"r²SCAN": 454.88, "RPBE": 454.86, "PBEsol": 454.87}, "shifts": [{"from": "the substrate's own line", "eV": {"r²SCAN": 0.15, "RPBE": 0.11, "PBEsol": 0.11}, "initial-state_part_in_r²SCAN_eV": 0.22, "final-state_part_in_r²SCAN_eV": -0.07}], "in_r²SCAN": {"bader_charge_without_and_with_the_hole_e": [1.87, 1.49], "correction_for_the_hole's_images_already_included_eV": 0.0}}], "agreement_of_the_functionals": {"shifts_whose_sign_they_agree_on": 4, "shifts_whose_sign_they_disagree_on": 0, "their_mean_span": "0.20 eV, or 11% of the shifts' mean size"}, "clean_face's_top_atoms'_binding_energies_in_r²SCAN_eV": ["N bonded to 5 Ti, 0.0 Å deep: 396.83", "Ti bonded to 5 N, 0.2 Å deep: 454.80", "N bonded to 6 Ti, 2.2 Å deep: 397.44", "Ti bonded to 6 N, 2.2 Å deep: 454.55"], "structure": {"about": "In Å, with z along the outward normal. The atoms with lines are numbered, and the rest of the species and the slab's nearest atoms follow.", "cell_ang": [[10.77, 0.0, 0.0], [0.0, 10.77, 0.0], [0.0, 0.0, 21.0]], "atoms": ["N1 0.00 0.00 0.00", "C2 -1.04 0.70 0.77", "Ti3 -0.05 0.04 -2.28", "H -1.02 1.75 0.49", "H -2.01 0.29 0.49", "H -0.91 0.61 1.85", "H 0.92 0.36 0.23", "H 0.01 -0.99 0.23", "N -0.05 0.03 -4.37", "N -2.13 -0.39 -2.22", "N -0.46 2.11 -2.22", "N 2.04 0.45 -2.22", "N 0.37 -2.05 -2.22", "Ti -2.10 -0.38 -4.37", "Ti -0.46 2.08 -4.37", "Ti 0.37 -2.02 -4.37", "Ti 2.01 0.44 -4.37", "Ti -2.54 1.69 -2.38", "Ti 1.62 2.52 -2.38", "Ti -1.71 -2.46 -2.38", "Ti 2.45 -1.63 -2.38"]}, "run_times": ["the ground state of a slab in VASP, in PBEsol and then RPBE and then r²SCAN (111 atoms): 2,167 s on 16 vCPUs (AMD EPYC).", "a core hole of a slab in VASP, in PBEsol and then RPBE and then r²SCAN, 3 runs (111 atoms): 2,346 to 3,413 s each on 16 vCPUs (Intel Xeon)."]}